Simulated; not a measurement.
{"formula": "Ti5NbC6", "space_group": "C2/m", "property": "vacancy", "of": {"defect": "Nb vacancy", "charge": 0}, "method": {"name": "r²SCAN supercell, relaxed in a fixed cell", "program": "dft", "known_error": "In 25 pure metals the vacancy's energy was 0.3 eV from the measured one on average and up to 1.1 eV off; no alloy or metallic compound was checked, and of magnetic compounds only two oxides, whose O vacancies were 0.3 and 0.9 eV too high."}, "notes": ["It is in a supercell of 96 atoms that repeats every 10.7 Å.", "In the compound the chemical potential of Nb is at most its element's, and wherever it is lower, the vacancy costs less by as much."], "values": {"formation_energy_with_its_atom_put_in_its_element_eV": 6.31, "the_same_with_no_atom_moved_eV": 9.0, "may_be_far_lower_in_a_larger_supercell": true, "element_as": "bcc Nb (space group Im-3m)", "change_of_net_moment_muB": 0.0}, "structure": {"cell": {"a": 5.335, "b": 9.239, "c": 5.334, "beta": 109.47}, "sites": [["Ti", "2a", 0, 0, 0], ["Ti", "4g", 0, 0.3326, 0], ["Ti", "4h", 0, 0.1665, 0.5], ["Nb", "2d", 0, 0.5, 0.5], ["C", "4i", 0.2479, 0, 0.7513], ["C", "8j", 0.2481, 0.1679, 0.2481]], "relaxed_in": "r²SCAN", "starting_structure": "a calculated one from the Alexandria database"}, "ground_state": {"method": "r²SCAN", "program": "dft", "energy_above_hull_meV_per_atom": 0, "magnetic_order": "none"}, "notes_on_the_results": {"notes": ["Relaxing moves the nearest atoms: 6 C by 0.25 to 1.43 Å inwards. That counts only the distance from the site, and the whole move is up to 2.32 Å. The distances that shorten by 0.4 Å or more, to under 3.6 Å, are 4 C–C from 3.10 to 1.49 Å, 1 C–C from 4.39 to 1.52 Å, 2 C–Ti from 3.78 to 2.40 Å, 4 C–Ti from 4.88 to 2.85 Å, 4 C–Ti from 3.78 to 3.17 Å, 4 C–C from 3.10 to 2.55 Å and 4 more, which may include new bonds.", "One C lies 6.5 Å away, about as far as the supercell reaches, yet its bond to one Ti, which is 4.4 Å from the defect, goes from 2.16 to 2.03 Å. So the distortion may be that of the defect and its copies together, and a lone one's may differ. A learned potential (PET-OMat) gave DFT its first guess. It also pushed the atoms around this vacancy to look for other minima, and the lowest that it reached in that way led DFT to a higher form. Four further starting structures for DFT had two opposite C inside the vacancy as a dimer, which published calculations find lowest in rock-salt carbides of Ti, Zr, Hf and V, though not of Nb or Ta (Smirnova et al., arXiv:2310.04841). One of those gave the lowest form. In our tests on two such carbides, the dimer fell by 1.6 and 1.9 eV against the symmetric vacancy between supercells of 64 and 216 atoms. So a lone vacancy may cost less than it does here, and dimers in unlike supercells can't be compared closely. Also relaxed: the same site from a starting structure with a dimer, 0.04 eV higher (its largest move is C's 2.32 Å and its shortest new contact is C–C at 1.49 Å); the same site from a starting structure with a dimer, 0.21 eV higher (its largest move is C's 2.32 Å and its shortest new contact is C–C at 1.49 Å); the same site from a pushed guess, 1.14 eV higher (its largest move is C's 2.04 Å and its shortest new contact is C–C at 1.40 Å); the same site from the undistorted crystal, 2.05 eV higher. Part of that comparison is only on the relaxation's coarser k-points."]}, "run_times": {"this_property": ["The learned potential PET-OMat, relaxations of a supercell with a vacancy (95 atoms, 1 defect position): 48 s on 16 vCPUs (AMD EPYC).", "r²SCAN relaxation in a fixed cell, 3 runs (95 atoms, 3×3×3 k-mesh): from 5 s (5 steps) to 8 s (7 steps) on one H100 GPU, summing to 19 s.", "r²SCAN relaxation in a fixed cell, 4 runs (3×3×3 k-mesh): from 35 s (95 atoms, 5 steps) to 94 s (95 atoms, 6 steps) on 16 vCPUs, summing to 4.7 min.", "r²SCAN single point, 10 runs (95 atoms): from 63 s to 11 min (both of those: 3×3×3 k-mesh, spin-polarised) on 16 vCPUs, summing to 29 min.", "r²SCAN single point, 5 runs: from 4 s (12 atoms, 1,280 k-points) to 8 s (95 atoms, 160 k-points) on one H100 GPU, summing to 28 s.", "r²SCAN single point, 2 runs: 19 s (12 atoms, 216 k-points) and 2.9 min (95 atoms, 3×3×3 k-mesh) on 4 vCPUs (Intel Xeon).", "Together these used 9.4 vCPU-hours and 47 s of an H100.", "Its runs, timed or not, include those on the perfect crystal, but not any shared ones behind its element's energy."]}}